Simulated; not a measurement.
{"formula": "Tl2CuVCl6", "space_group": "P-3m1", "property": "magnetic ground state among collinear orders", "method": {"name": "r²SCAN+U+rVV10 (U = 1 eV on V)", "program": "dft", "known_error": "On oxides and halides with a U in our tests, it told rightly whether a magnet has a net moment or is an antiferromagnet in 158 of 184, missed measured ordered moments by 0.3 μB on average, and gave an order to 10 of 11 that really have none. Its competing phases and elements may have used any of our builds. Put on one zero, their energies agreed within 0.13 meV per atom in nine of ten, but about one magnetic run in fifty ended in another state."}, "notes": ["The moments are spins alone, and a site's is that within a sphere whose radius is about 0.4 of its atom's shortest bond.", "The values with spin–orbit coupling rest on a further run, with no atom moved and the spins started along c. All the others leave it out.", "r²SCAN binds monovalent Cu in halides too weakly against divalent Cu and the metal, by 0.3 to 0.5 eV for each Cu atom in our tests against measurement. So it makes the real CuCl, CuBr and CuI unstable, and halides with less Cu too stable.", "In our tests on five chlorides and bromides, the gap in r²SCAN with a U was up to 1.5 eV too narrow."], "caution": "Some of these results are doubtful; see the notes after them.", "values": {"magnetic_order": "ferromagnetic", "kind_of_order_is_decided_in_this_method": false, "net_moment_μB_per_formula_unit": 2.0, "magnetisation_T": 0.099, "site_moments_μB": {"Cu": -0.09, "V": 1.8}, "with_spin_orbit": {"sizes_of_spin_moments_μB": {"V": 1.8}, "net_spin_moment_μB_per_formula_unit": 2.0}, "without_it_on_the_same_k_points": {"sizes_of_spin_moments_μB": {"V": 1.8}, "net_spin_moment_μB_per_formula_unit": 2.0}, "list_of_orders": [{"order": "spins opposed in none of the V–V pairs at 5.76 Å and 2/3 at 6.88 Å", "energy_meV_per_magnetic_atom": -0.3}, {"order": "parallel spins", "energy_meV_per_magnetic_atom": 0}, {"order": "spins opposed in all of the V–V pairs at 5.76 Å and 2/3 at 6.88 Å", "energy_meV_per_magnetic_atom": 3.3}, {"order": "spins opposed in all of the V–V pairs at 5.76 Å and 1/3 at 6.88 Å", "energy_meV_per_magnetic_atom": 3.7}]}, "structure": {"cell": {"a": 6.876, "c": 5.762}, "sites": [["Tl", "2d", "1/3", "2/3", 0.2667], ["Cu", "1a", 0, 0, 0], ["V", "1b", 0, 0, 0.5], ["Cl", "6i", 0.1652, 0.8348, 0.7381]], "relaxed_in": "r²SCAN+U+rVV10 (U = 1 eV on V)", "starting_structure": "a calculated one, made by putting other elements into a structure from the Materials Project or the Crystallography Open Database and relaxing it with the learned potential PET-OMat"}, "ground_state": {"method": "r²SCAN+U+rVV10", "program": "dft", "energy_above_hull_meV_per_atom": 8}, "notes_on_the_results": {"notes": ["By their coarse meshes of k-points, the list's energies can be several meV off.", "The magnetic order is undecided, since the lowest states are too close to rank with confidence. One of them has opposed spins and no net moment, and the values are for another.", "No state is clearly lower than this one, of those found from six collinear starts. The list's distances and energies, per V, are from rougher runs with fewer k-points, on the structure relaxed from parallel spins. With the full k-points, and relaxed only where that promised a gain, the best other state lies 0.2 meV per V lower. That is so slight that parallel spins are shown by convention. The gap depends on the order: in r²SCAN+U+rVV10 and on the same k-points, another state, with opposed spins and no net moment, has a gap that is 0.09 eV wider. The list leaves out further states, from +4.0 up.", "The electrons with a U may settle in several states, and this is the lowest that a search found in this cell. A run that starts from free atoms' orbitals, with high parallel spins, ends instead in a metal. That lies 18 meV per atom above the lowest state that a search of the orbitals finds, with both on a starting guess that a learned potential had relaxed and DFT hadn't."]}}